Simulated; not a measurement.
{"formula": "BaSr2In6O12", "space_group": "P-6", "property": "band gap under pressure", "method": {"name": "r²SCAN, from cells of slightly less and more volume with the shape and atoms relaxed, at 0 K", "program": "dft", "known_error": "In our tests of r²SCAN on nine mostly stiff crystals without moments, the gap's dE/d ln V was on average 1.0 eV from the measured one and its dE/dP 7 meV per GPa, though a soft crystal's error per GPa can be many times that."}, "notes": ["The remaining notes are on the crystal's structure and ground state.", "The gap in r²SCAN is typically 20 to 30% too narrow, by our tests."], "structure": {"cell": {"a": 9.996, "c": 3.313}, "sites": [["Ba", "1a", 0, 0, 0], ["Sr", "1c", "1/3", "2/3", 0], ["Sr", "1f", "2/3", "1/3", 0.5], ["In", "3j", 0.0016, 0.3506, 0], ["In", "3k", 0.3494, 0.3487, 0.5], ["O", "3j", 0.115, 0.8035, 0], ["O", "3j", 0.5223, 0.3969, 0], ["O", "3k", 0.1215, 0.52, 0.5], ["O", "3k", 0.2873, 0.104, 0.5]], "relaxed_in": "r²SCAN", "starting_structure": "a calculated one from the Alexandria database"}, "values": {"gap_slope_with_pressure_meV_per_GPa": 41.5, "gap_slope_with_log_volume_eV": -5.88, "least_direct_gap_slope_with_log_volume_eV": -6.67, "hydrostatic_bulk_modulus_GPa": 142}, "ground_state": {"method": "r²SCAN", "program": "dft", "energy_above_hull_meV_per_atom": 18, "band_gap_eV": 2.59, "magnetic_order": "none"}, "notes_on_the_results": {"notes": ["With 2% less and more volume (steps of 0.02 in ln V), and the shape and atoms relaxed, the pressure changes by +2.96 and −2.72 GPa, which is a bulk modulus of 142 GPa. Each 1% of volume changes a by 0.37% and c by 0.25%.", "The r²SCAN gap changes by +118 meV when squeezed and by −117 meV when stretched, so dE/d ln V is −5.88 eV and dE/dP is 41.5 meV per GPa.", "The least direct gap changes by +135 meV when squeezed and by −132 meV when stretched, so its dE/d ln V is −6.67 eV and its dE/dP is 47.0 meV per GPa."]}, "run_times": {"this_property": ["r²SCAN relaxation in a fixed cell, 5 runs (21 atoms, 176 k-points): from 16 s (3 steps) to 29 s (4 steps) on 16 vCPUs (AMD EPYC), summing to 1.7 min.", "r²SCAN single point with band energies, 3 runs (21 atoms, 63 k-points, bands at 39 k-points): 11 to 15 s each on 16 vCPUs (AMD EPYC), summing to 38 s.", "Together these used 38 vCPU-minutes."]}}